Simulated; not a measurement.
{"formula": "HfSiO4", "space_group": "I4_1/amd", "property": "a dopant's or impurity's charge states, levels and formation energy", "of": {"defect": "Pd on Si's site"}, "series": ["Guests on Si's site in HfSiO4 (I4_1/amd)", "Pd on Si's site in different crystals"], "results": {"r²SCAN": {"method": {"name": "r²SCAN supercell at one k-point, searched from several starting structures in PBEsol, corrected for its size, and set against HSE06's band edges, with the energies of the states that are stable or nearly so from a larger supercell of 252 atoms", "program": "VASP 6.6.1 for the supercells and the alignment of the band edges, and our DFT code for the host's permittivities, gap in HSE06 and competing phases, with our own scripts for the search, the relaxations and the size correction", "known_error": "As it's run here, against 33 measured levels of 4d and 5d metals on a site (21 in Si or Ge), this method was 0.18 eV off on average, or 14% of the gap (35% at worst), and mostly too high, where guessing mid-gap is 26% off. Any that it didn't find in the gap (5) count as at its edge. That passed our mark. The tests of the method as it's run here weren't blind: the calculation, and our rules for which values count, were refined after results on those cases had been seen, though nothing was fitted to them. Formation energies were checked only for 8 interstitial 3d metals in Si, and were 0.43 eV (16%) from measured ones on average, and mostly too low.", "formation_energies": "They are VASP's, all raised by 0.10 eV, which is our DFT code's difference from it on single points at a charge of −1, each with its own elements. That is because VASP's PAW files here are lighter."}, "values": {"host_band_gap_in_HSE06_eV": 7.25, "stable_charges": [2, 1, 0, -1, -2, -3, -4], "transition_levels": [{"charges": "+2/+1", "above_valence_band_eV": 0.38, "below_conduction_band_eV": 6.86}, {"charges": "+1/0", "above_valence_band_eV": 1.44, "below_conduction_band_eV": 5.81}, {"charges": "0/-1", "above_valence_band_eV": 2.57, "below_conduction_band_eV": 4.67}, {"charges": "-1/-2", "above_valence_band_eV": 3.84, "below_conduction_band_eV": 3.41}, {"charges": "-2/-3", "above_valence_band_eV": 5.1, "below_conduction_band_eV": 2.14}, {"charges": "-3/-4", "above_valence_band_eV": 5.73, "below_conduction_band_eV": 1.51}], "formation_energy_with_fermi_level_at_valence_band_top_eV": {"+2": 2.44, "+1": 2.83, "0": 4.26, "-1": 6.84, "-2": 10.68, "-3": 15.78, "-4": 21.51}, "formation_energy_with_fermi_level_in_mid_gap_eV": 3.21, "growth_for_these_energies": {"favours_the_defect": "most", "chemical_potentials_from_elements_at_0_K_eV": {"Pd": -0.08, "Si": -7.1}, "in_equilibrium_with": ["O₂ gas at 1000 K and 1 bar", "solid PdO from the Materials Project", "solid HfO₂ from the Materials Project"]}, "unpaired_electrons": {"+2": 0, "+1": 1, "0": 0, "-1": 1, "-2": 0, "-3": 1, "-4": 0}, "capture_of_a_carrier": {"charge_before": -2, "captures": "hole", "zero_phonon_line_eV": 3.84, "relaxation_energy_eV": 0.98, "mean_phonon_energy_meV": 66, "huang_rhys_factor": 14.7, "classical_barrier_to_nonradiative_capture_eV": 2.1, "emission_peak_if_radiative_eV": 2.86, "emission_width_at_300_K_eV": 0.65}}, "bader_charges": {"method": "Bader's partition of r²SCAN's density in our DFT code, on VASP's structures and spins, in units of e. They are usually much smaller than formal charges.", "by_the_cell's_charge": {"+2": {"guest": 1.58, "atom_that_it_replaces": 3.32, "nearest_neighbours": [{"element": "O", "count": 4, "mean_charge": -0.88, "in_the_perfect_crystal": -1.53}]}, "+1": {"guest": 1.52, "atom_that_it_replaces": 3.32, "nearest_neighbours": [{"element": "O", "count": 4, "mean_charge": -0.94, "in_the_perfect_crystal": -1.53}]}, "0": {"guest": 1.37, "atom_that_it_replaces": 3.32, "nearest_neighbours": [{"element": "O", "count": 4, "mean_charge": -1.04, "in_the_perfect_crystal": -1.53}]}, "−1": {"guest": 1.22, "atom_that_it_replaces": 3.32, "nearest_neighbours": [{"element": "O", "count": 4, "mean_charge": -1.14, "in_the_perfect_crystal": -1.53}]}, "−2": {"guest": 0.93, "atom_that_it_replaces": 3.32, "nearest_neighbours": [{"element": "O", "count": 4, "mean_charge": -1.19, "in_the_perfect_crystal": -1.53}]}, "−3": {"guest": 0.56, "atom_that_it_replaces": 3.32, "nearest_neighbours": [{"element": "O", "count": 4, "mean_charge": -1.23, "in_the_perfect_crystal": -1.53}]}, "−4": {"guest": 0.15, "atom_that_it_replaces": 3.32, "nearest_neighbours": [{"element": "O", "count": 4, "mean_charge": -1.27, "in_the_perfect_crystal": -1.53}]}}}, "second_code": {"method": "Our DFT code repeated the stable states in r²SCAN as single points on VASP's structures and spins, with its own PAW files and its own energies of the elements. It then searched each for a lower electronic state, with the spin free and the atoms held. The structures, the band edges, any change in a larger supercell and any hydrogen-like estimate are taken from the first calculation, so those aren't checked.", "levels_above_valence_band": {"(+2/+1)": {"VASP_eV": 0.38, "dft_eV": 0.38, "difference_as_percent_of_the_gap": 0.0}, "(+1/0)": {"VASP_eV": 1.44, "dft_eV": 1.48, "difference_as_percent_of_the_gap": 0.6}, "(0/−1)": {"VASP_eV": 2.57, "dft_eV": 2.55, "difference_as_percent_of_the_gap": -0.3}, "(−1/−2)": {"VASP_eV": 3.84, "dft_eV": 3.84, "difference_as_percent_of_the_gap": 0.0}, "(−2/−3)": {"VASP_eV": 5.1, "dft_eV": 5.09, "difference_as_percent_of_the_gap": -0.2}, "(−3/−4)": {"VASP_eV": 5.73, "dft_eV": 5.71, "difference_as_percent_of_the_gap": -0.3}}, "formation_energy_from_the_elements_in_mid_gap": {"VASP_eV": 10.13, "dft_eV": 10.23, "difference_as_percent": 1.0}, "search_by_charge": {"+2": "It found no state more than 0.05 eV lower.", "+1": "It found no state more than 0.05 eV lower.", "0": "It found no state more than 0.05 eV lower.", "−1": "It found no state more than 0.05 eV lower.", "−2": "It found no state more than 0.05 eV lower.", "−3": "It found no state more than 0.05 eV lower.", "−4": "It found no state more than 0.05 eV lower."}}, "g0w0": {"method": "Our DFT code ran G₀W₀ from r²SCAN, without spin–orbit coupling, on the host's own cell, with a k-mesh of 3×3×3, and on the defect's closed shells, with the supercell's 96 sites and one k-point. A closed shell's quasiparticle gives the level with the atoms held, and our own code corrects that for the cell's size, taking its charge as a point. VASP's energy of the relaxation that follows is added where an electron leaves, and subtracted where one arrives. A level that takes several electrons at once is the mean of its steps. These levels weren't converged in the cell's size or checked against measurements, and a d or f level can depend strongly on the functional from which G₀W₀ starts.", "host's_gap_eV": 8.12, "levels": {"(+1/0)": {"r²SCAN's_level_as_percent_of_HSE06's_gap": 20, "G₀W₀'s_level_above_its_valence_band_eV": 1.73, "as_percent_of_its_gap": 21, "steps": [{"from_charge": 0, "to_charge": 1, "G₀W₀'s_level_with_the_atoms_held_eV": 1.03, "r²SCAN's_relaxation_energy_eV": 0.69, "change_in_a_larger_supercell_eV": 0.01}]}, "(0/−1)": {"r²SCAN's_level_as_percent_of_HSE06's_gap": 36, "G₀W₀'s_level_above_its_valence_band_eV": 2.78, "as_percent_of_its_gap": 34, "steps": [{"from_charge": 0, "to_charge": -1, "G₀W₀'s_level_with_the_atoms_held_eV": 4.16, "r²SCAN's_relaxation_energy_eV": 1.42, "change_in_a_larger_supercell_eV": 0.05}]}, "(−1/−2)": {"r²SCAN's_level_as_percent_of_HSE06's_gap": 53, "G₀W₀'s_level_above_its_valence_band_eV": 4.22, "as_percent_of_its_gap": 52, "steps": [{"from_charge": -2, "to_charge": -1, "G₀W₀'s_level_with_the_atoms_held_eV": 3.25, "r²SCAN's_relaxation_energy_eV": 0.98}]}, "(−2/−3)": {"r²SCAN's_level_as_percent_of_HSE06's_gap": 70, "G₀W₀'s_level_above_its_valence_band_eV": 5.47, "as_percent_of_its_gap": 67, "steps": [{"from_charge": -2, "to_charge": -3, "G₀W₀'s_level_with_the_atoms_held_eV": 6.46, "r²SCAN's_relaxation_energy_eV": 0.96, "change_in_a_larger_supercell_eV": -0.03}]}, "(−3/−4)": {"r²SCAN's_level_as_percent_of_HSE06's_gap": 79, "G₀W₀'s_level_above_its_valence_band_eV": 6.22, "as_percent_of_its_gap": 77, "steps": [{"from_charge": -4, "to_charge": -3, "G₀W₀'s_level_with_the_atoms_held_eV": 4.5, "change_in_a_larger_supercell_eV": 0.06}]}}}}, "HSE06": {"method": {"name": "HSE06 supercell at one k-point, with the atoms relaxed from where r²SCAN left them after a search in PBEsol, and also from where the other hybrid did, and corrected for its size, with r²SCAN's changes of energy in a larger supercell of 252 atoms", "program": "Our DFT code, after the semilocal runs in VASP 6.6.1, with our own scripts for the search, the relaxations and the size correction", "known_error": "As it's run here, against 33 measured levels of 4d and 5d metals on a site (21 in Si or Ge), this method was 0.12 eV off on average, or 10% of the gap (32% at worst), and mostly too high, where guessing mid-gap is 26% off. Any that it didn't find in the gap (6) count as at its edge. That passed our mark. The tests of the method as it's run here weren't blind: the calculation, and our rules for which values count, were refined after results on those cases had been seen, though nothing was fitted to them."}, "values": {"host_band_gap_eV": 7.25, "stable_charges": [1, 0, -1, -2, -3, -4], "transition_levels": [{"charges": "+1/0", "above_valence_band_eV": 1.1, "below_conduction_band_eV": 6.14}, {"charges": "0/-1", "above_valence_band_eV": 2.34, "below_conduction_band_eV": 4.9}, {"charges": "-1/-2", "above_valence_band_eV": 3.68, "below_conduction_band_eV": 3.56}, {"charges": "-2/-3", "above_valence_band_eV": 5.16, "below_conduction_band_eV": 2.08}, {"charges": "-3/-4", "above_valence_band_eV": 5.91, "below_conduction_band_eV": 1.33}], "capture_of_a_carrier": {"charge_before": -2, "captures": "hole", "zero_phonon_line_eV": 3.68, "relaxation_energy_eV": 1.03, "mean_phonon_energy_meV": 69, "huang_rhys_factor": 14.8, "classical_barrier_to_nonradiative_capture_eV": 1.72, "emission_peak_if_radiative_eV": 2.66, "emission_width_at_300_K_eV": 0.67}}}, "DD-RSH-CAM": {"method": {"name": "DD-RSH-CAM supercell at one k-point, with the atoms relaxed from where r²SCAN left them after a search in PBEsol, and also from where the other hybrid did, and corrected for its size, with r²SCAN's changes of energy in a larger supercell of 252 atoms", "program": "Our DFT code, after the semilocal runs in VASP 6.6.1, with our own scripts for the search, the relaxations and the size correction", "known_error": "As it's run here, against 31 measured levels of 4d and 5d metals on a site (21 in Si or Ge), this method was 0.17 eV off on average, or 13% of the gap (32% at worst), and mostly too high, where guessing mid-gap is 25% off. Any that it didn't find in the gap (6) count as at its edge. That passed our mark. It gave no value for 2 more. The tests of the method as it's run here weren't blind: the calculation, and our rules for which values count, were refined after results on those cases had been seen, though nothing was fitted to them."}, "values": {"host_band_gap_eV": 8.89, "stable_charges": [2, 1, 0, -1, -2, -3, -4], "transition_levels": [{"charges": "+2/+1", "above_valence_band_eV": 0.47, "below_conduction_band_eV": 8.42}, {"charges": "+1/0", "above_valence_band_eV": 1.87, "below_conduction_band_eV": 7.02}, {"charges": "0/-1", "above_valence_band_eV": 2.99, "below_conduction_band_eV": 5.9}, {"charges": "-1/-2", "above_valence_band_eV": 4.54, "below_conduction_band_eV": 4.36}, {"charges": "-2/-3", "above_valence_band_eV": 6.16, "below_conduction_band_eV": 2.74}, {"charges": "-3/-4", "above_valence_band_eV": 7.58, "below_conduction_band_eV": 1.31}], "capture_of_a_carrier": {"charge_before": -2, "captures": "hole", "zero_phonon_line_eV": 4.54, "relaxation_energy_eV": 1.18, "mean_phonon_energy_meV": 70, "huang_rhys_factor": 16.9, "classical_barrier_to_nonradiative_capture_eV": 2.39, "emission_peak_if_radiative_eV": 3.36, "emission_width_at_300_K_eV": 0.72}}}}, "formation_energy_from_the_elements_in_mid_gap": {"about": "The guest comes from its element at 0 K, and any atom that it replaces returns to its own, so no compound limits their chemical potentials. The Fermi level is in the middle of HSE06's gap, and each method has its own lowest charge there. The elements have r²SCAN's structures and magnetic orders in each method, but for weak moments and moves worth under 0.05 eV, and any change that r²SCAN found in a larger supercell is added in each. Unless it's noted otherwise, the r²SCAN and rev-vdW-DF2 values are VASP's, shifted by our DFT code's difference from it on single points in r²SCAN. The HSE06 value comes from the same code and supercells as its levels, with no dispersion forces. The rev-vdW-DF2 value comes from single points in VASP on r²SCAN's structures and spins, at each charge within 0.5 eV of the lowest in r²SCAN. HSE06's and rev-vdW-DF2's formation energies haven't been checked against measurements. HSE06's value rests on elemental Pd, and a hybrid is poorly suited to a metal with partly filled d bands.", "r²SCAN": {"program": "VASP, shifted towards our DFT code", "charge": -1, "energy_eV": 10.23}, "HSE06": {"program": "our DFT code", "charge": -1, "energy_eV": 10.18, "by_charge_with_fermi_level_at_valence_band_top_eV": {"+1": 10.37, "0": 11.46, "−1": 13.81, "−2": 17.49, "−3": 22.65, "−4": 28.57}}, "rev-vdW-DF2": {"program": "VASP, shifted towards our DFT code", "charge": -1, "energy_eV": 10.03}, "agreement": {"on_the_sign": "they agree", "spread_eV": 0.2, "spread_as_percent_of_the_mean_size": 2}}, "explaining_quantities": {"about": "These are for the first supercell, and the charges that came out stable, except those whose energy is only an estimate. Each functional relaxes from the last one's structure, and stops once it's predicted to gain under 8 meV more (16 in r²SCAN, after its first step), so distances may be a few hundredths of an Å off its own minimum, or still the last one's. One k-point can split bonds that should be equal, by as much as 6% for a soft centre in a narrow gap, and so a splitting of that size doesn't show a real distortion. A guest's move off its site may be false too. Orbitals are Kohn–Sham ones at the supercell's one k-point, which misses the band edges, and count from that functional's own valence-band top with no correction for the cell's charge, so they aren't transition levels. The nearest atoms needn't all be bonded.", "host_band_edges_on_r²SCAN's_structure_with_the_mean_potentials_aligned": {"r²SCAN": {"valence_band_top_eV": 0.0, "conduction_band_bottom_eV": 5.95}, "HSE06": {"valence_band_top_eV": -0.82, "conduction_band_bottom_eV": 6.43}}, "host_static_permittivity_in_r²SCAN_principal_values": [11.6, 11.6, 11.6], "r²SCAN": {"moments_and_shares": "within VASP's atomic spheres", "nearest_atoms_of_the_replaced_atom_Å": {"O": [1.63, 1.63, 1.63, 1.63]}, "by_charge": {"+2": {"nearest_atoms_Å": {"O": [1.83, 1.83, 1.84, 1.84]}, "guest_off_its_site_Å": 0.01, "largest_move_of_a_host_atom_Å": 0.26, "the_cell's_moment_μB": 0, "highest_filled_orbital": {"eV": -0.05, "percent_on_the_guest": 1}, "lowest_empty_orbital": {"eV": -0.02, "percent_on_the_guest": 36}}, "+1": {"nearest_atoms_Å": {"O": [1.84, 1.84, 1.85, 1.85]}, "guest_off_its_site_Å": 0.03, "largest_move_of_a_host_atom_Å": 0.29, "the_cell's_moment_μB": 1, "moment_on_the_guest_μB": 0.38, "highest_filled_orbital": {"eV": 0.0, "percent_on_the_guest": 20}, "lowest_empty_orbital": {"eV": 0.65, "percent_on_the_guest": 44}}, "0": {"nearest_atoms_Å": {"O": [1.86, 1.87, 1.88, 1.89]}, "guest_off_its_site_Å": 0.07, "largest_move_of_a_host_atom_Å": 0.35, "the_cell's_moment_μB": 0, "highest_filled_orbital": {"eV": 0.81, "percent_on_the_guest": 48}, "lowest_empty_orbital": {"eV": 2.15, "percent_on_the_guest": 51}}, "-1": {"nearest_atoms_Å": {"O": [1.89, 1.9, 2.02, 2.02]}, "guest_off_its_site_Å": 0.49, "largest_move_of_a_host_atom_Å": 0.54, "the_cell's_moment_μB": 1, "moment_on_the_guest_μB": 0.56, "highest_filled_orbital": {"eV": 1.34, "percent_on_the_guest": 48}, "lowest_empty_orbital": {"eV": 2.57, "percent_on_the_guest": 59}}, "-2": {"nearest_atoms_Å": {"O": [1.89, 1.89, 2.19, 2.2]}, "guest_off_its_site_Å": 0.7, "largest_move_of_a_host_atom_Å": 0.55, "the_cell's_moment_μB": 0, "highest_filled_orbital": {"eV": 2.61, "percent_on_the_guest": 69}, "lowest_empty_orbital": {"eV": 3.82, "percent_on_the_guest": 62}}, "-3": {"nearest_atoms_Å": {"O": [1.96, 1.96, 2.32, 2.35]}, "guest_off_its_site_Å": 0.87, "largest_move_of_a_host_atom_Å": 0.86, "the_cell's_moment_μB": 1, "moment_on_the_guest_μB": 0.68, "highest_filled_orbital": {"eV": 3.3, "percent_on_the_guest": 63}, "lowest_empty_orbital": {"eV": 4.46, "percent_on_the_guest": 68}}, "-4": {"nearest_atoms_Å": {"O": [2.05, 2.23, 2.42]}, "guest_off_its_site_Å": 0.87, "largest_move_of_a_host_atom_Å": 1.89, "the_cell's_moment_μB": 0, "highest_filled_orbital": {"eV": 3.03, "percent_on_the_guest": 72}, "lowest_empty_orbital": {"eV": 5.81, "percent_on_the_guest": 31}}}}, "HSE06": {"moments_and_shares": "Hirshfeld's and Voronoi's, in our DFT code", "nearest_atoms_of_the_replaced_atom_Å": {"O": [1.62, 1.62, 1.62, 1.62]}, "by_charge": {"+1": {"nearest_atoms_Å": {"O": [1.81, 1.82, 1.82, 1.82]}, "guest_off_its_site_Å": 0.02, "largest_move_of_a_host_atom_Å": 0.27, "the_cell's_moment_μB": 1, "moment_on_the_guest_μB": 0.36, "highest_filled_orbital": {"eV": -0.06, "percent_on_the_guest": 0}, "lowest_empty_orbital": {"eV": 1.69, "percent_on_the_guest": 38}}, "0": {"nearest_atoms_Å": {"O": [1.83, 1.84, 1.85, 1.86]}, "guest_off_its_site_Å": 0.08, "largest_move_of_a_host_atom_Å": 0.33, "the_cell's_moment_μB": 0, "highest_filled_orbital": {"eV": 0.75, "percent_on_the_guest": 35}, "lowest_empty_orbital": {"eV": 3.54, "percent_on_the_guest": 45}}, "-1": {"nearest_atoms_Å": {"O": [1.87, 1.87]}, "guest_off_its_site_Å": 0.47, "largest_move_of_a_host_atom_Å": 0.51, "the_cell's_moment_μB": 1, "moment_on_the_guest_μB": 0.58, "highest_filled_orbital": {"eV": 1.37, "percent_on_the_guest": 38}, "lowest_empty_orbital": {"eV": 4.02, "percent_on_the_guest": 55}}, "-2": {"nearest_atoms_Å": {"O": [1.88, 1.88, 2.16, 2.17]}, "guest_off_its_site_Å": 0.68, "largest_move_of_a_host_atom_Å": 0.53, "the_cell's_moment_μB": 0, "highest_filled_orbital": {"eV": 2.52, "percent_on_the_guest": 57}, "lowest_empty_orbital": {"eV": 5.33, "percent_on_the_guest": 54}}, "-3": {"nearest_atoms_Å": {"O": [1.95, 1.96, 2.31, 2.34]}, "guest_off_its_site_Å": 0.85, "largest_move_of_a_host_atom_Å": 0.81, "the_cell's_moment_μB": 1, "moment_on_the_guest_μB": 0.69, "highest_filled_orbital": {"eV": 3.58, "percent_on_the_guest": 53}, "lowest_empty_orbital": {"eV": 6.14, "percent_on_the_guest": 55}}, "-4": {"nearest_atoms_Å": {"O": [2.03, 2.22, 2.42]}, "guest_off_its_site_Å": 0.86, "largest_move_of_a_host_atom_Å": 1.88, "the_cell's_moment_μB": 0, "highest_filled_orbital": {"eV": 3.3, "percent_on_the_guest": 58}, "lowest_empty_orbital": {"eV": 7.12, "percent_on_the_guest": 20}}}}, "DD-RSH-CAM": {"moments_and_shares": "Hirshfeld's and Voronoi's, in our DFT code", "nearest_atoms_of_the_replaced_atom_Å": {"O": [1.61, 1.61, 1.61, 1.61]}, "by_charge": {"+2": {"nearest_atoms_Å": {"O": [1.77, 1.77, 1.77, 1.77]}, "guest_off_its_site_Å": 0.0, "largest_move_of_a_host_atom_Å": 0.19, "the_cell's_moment_μB": 0, "highest_filled_orbital": {"eV": -0.06, "percent_on_the_guest": 0}, "lowest_empty_orbital": {"eV": 2.19, "percent_on_the_guest": 33}}, "+1": {"nearest_atoms_Å": {"O": [1.81, 1.81, 1.81, 1.81]}, "guest_off_its_site_Å": 0.03, "largest_move_of_a_host_atom_Å": 0.26, "the_cell's_moment_μB": 1, "moment_on_the_guest_μB": 0.25, "highest_filled_orbital": {"eV": -0.06, "percent_on_the_guest": 0}, "lowest_empty_orbital": {"eV": 3.3, "percent_on_the_guest": 37}}, "0": {"nearest_atoms_Å": {"O": [1.82, 1.84, 1.84, 1.86]}, "guest_off_its_site_Å": 0.12, "largest_move_of_a_host_atom_Å": 0.34, "the_cell's_moment_μB": 0, "highest_filled_orbital": {"eV": 0.71, "percent_on_the_guest": 30}, "lowest_empty_orbital": {"eV": 5.13, "percent_on_the_guest": 47}}, "-1": {"nearest_atoms_Å": {"O": [1.86, 1.86]}, "guest_off_its_site_Å": 0.46, "largest_move_of_a_host_atom_Å": 0.5, "the_cell's_moment_μB": 1, "moment_on_the_guest_μB": 0.62, "highest_filled_orbital": {"eV": 1.18, "percent_on_the_guest": 32}, "lowest_empty_orbital": {"eV": 5.91, "percent_on_the_guest": 58}}, "-2": {"nearest_atoms_Å": {"O": [1.87, 1.87, 2.18, 2.19]}, "guest_off_its_site_Å": 0.69, "largest_move_of_a_host_atom_Å": 0.52, "the_cell's_moment_μB": 0, "highest_filled_orbital": {"eV": 2.29, "percent_on_the_guest": 51}, "lowest_empty_orbital": {"eV": 7.03, "percent_on_the_guest": 55}}, "-3": {"nearest_atoms_Å": {"O": [1.95, 1.96, 2.34, 2.35]}, "guest_off_its_site_Å": 0.82, "largest_move_of_a_host_atom_Å": 0.68, "the_cell's_moment_μB": 1, "moment_on_the_guest_μB": 0.76, "highest_filled_orbital": {"eV": 3.72, "percent_on_the_guest": 53}, "lowest_empty_orbital": {"eV": 8.37, "percent_on_the_guest": 49}}, "-4": {"nearest_atoms_Å": {"O": [2.03, 2.23, 2.45]}, "guest_off_its_site_Å": 0.85, "largest_move_of_a_host_atom_Å": 1.86, "the_cell's_moment_μB": 0, "highest_filled_orbital": {"eV": 3.72, "percent_on_the_guest": 56}, "lowest_empty_orbital": {"eV": 8.78, "percent_on_the_guest": 15}}}}}, "structure": {"host": {"relaxed_in": "r²SCAN", "relaxed_by": "our DFT code", "origin_choice": 2, "cell": {"a": 6.581, "c": 5.971}, "sites": [["Hf", "4a", 0, 0.75, 0.125], ["Si", "4b", 0, 0.25, 0.375], ["O", "16h", 0, 0.0654, 0.1948]], "starting_structure": "a measured one from the Crystallography Open Database"}, "defect_in_r²SCAN": {"supercell_vectors_Å": [[6.581, -6.581, 5.971], [6.581, 6.581, 5.971], [-6.581, -6.581, 5.971]], "the_16_nearest_atoms_from_the_guest_by_charge_Å": {"+2": [["O", -1.26, -0.03, 1.33], ["O", 0.03, 1.26, -1.33], ["O", 0.0, -1.27, -1.33], ["O", 1.27, 0.0, 1.33], ["Hf", 0.01, -0.01, 3.13], ["Hf", 0.01, 0.0, -3.13], ["O", -2.06, 0.0, -2.59], ["O", 0.0, 2.06, 2.59], ["O", 0.01, -2.07, 2.6], ["O", 2.07, -0.01, -2.6], ["O", -3.23, 1.2, -0.4], ["O", -1.2, 3.24, 0.4], ["O", -3.24, -1.21, -0.4], ["O", 1.21, 3.24, 0.4], ["O", 3.25, 1.2, -0.4], ["O", -1.2, -3.25, 0.41]], "+1": [["O", -0.02, 1.24, -1.36], ["O", 1.25, -0.06, 1.36], ["O", -1.26, -0.06, 1.35], ["O", -0.01, -1.27, -1.35], ["Hf", -0.01, -0.03, 3.12], ["Hf", -0.01, -0.03, -3.12], ["O", -0.01, 2.04, 2.6], ["O", 2.07, -0.03, -2.6], ["O", -2.09, -0.03, -2.61], ["O", -0.01, -2.11, 2.61], ["O", 1.2, 3.21, 0.4], ["O", 3.23, 1.17, -0.4], ["O", -1.21, 3.22, 0.4], ["O", -3.24, 1.17, -0.4], ["O", 3.24, -1.23, -0.4], ["O", 1.2, -3.26, 0.4]], "0": [["O", -0.03, 1.19, -1.43], ["O", 1.22, -0.12, 1.41], ["O", -1.24, -0.12, 1.4], ["O", -0.03, -1.28, -1.39], ["Hf", -0.02, -0.08, 3.11], ["Hf", -0.02, -0.06, -3.11], ["O", -0.01, 2.02, 2.61], ["O", 2.08, -0.06, -2.62], ["O", -2.11, -0.06, -2.63], ["O", 1.19, 3.16, 0.39], ["O", -0.02, -2.17, 2.63], ["O", -1.22, 3.17, 0.39], ["O", 3.21, 1.14, -0.4], ["O", -3.24, 1.14, -0.4], ["O", 3.22, -1.27, -0.4], ["O", -3.25, -1.27, -0.4]], "-1": [["O", 0.72, 1.0, -1.44], ["O", -1.0, -0.72, 1.45], ["O", 0.28, -1.54, -1.28], ["O", 1.54, -0.28, 1.28], ["O", -0.83, 2.83, 0.38], ["O", -2.83, 0.83, -0.37], ["Hf", 0.39, -0.34, -3.02], ["Hf", 0.33, -0.39, 3.03], ["O", -1.73, -0.3, -2.58], ["O", 0.3, 1.72, 2.58], ["Si", 0.36, 2.92, 1.49], ["Si", -2.92, -0.36, -1.48], ["O", 1.59, 2.95, 0.42], ["O", -2.95, -1.59, -0.42], ["Hf", 0.39, 2.98, -1.58], ["Hf", -2.98, -0.39, 1.58]], "-2": [["O", 0.87, 0.88, -1.43], ["O", -0.87, -0.88, 1.44], ["O", 0.43, -1.72, -1.28], ["O", 1.73, -0.42, 1.29], ["O", -2.71, 0.7, -0.38], ["O", -0.69, 2.71, 0.38], ["Hf", 0.54, -0.5, -2.97], ["Hf", 0.51, -0.53, 2.97], ["O", -1.58, -0.44, -2.59], ["O", 0.45, 1.59, 2.59], ["Si", -2.76, -0.5, -1.48], ["Si", 0.52, 2.77, 1.48], ["Hf", -2.82, -0.52, 1.59], ["Hf", 0.54, 2.83, -1.59], ["O", -2.8, -1.74, -0.43], ["O", 1.75, 2.82, 0.43]], "-3": [["O", 0.89, 0.9, -1.5], ["O", -0.68, -1.19, 1.4], ["O", 1.96, -0.47, 1.15], ["O", 0.75, -1.73, -1.4], ["O", -2.61, 0.74, -0.54], ["O", -0.5, 2.84, 0.28], ["Hf", 0.72, -0.55, 2.79], ["Hf", -2.52, -0.51, 1.44], ["O", 0.68, 1.6, 2.46], ["Si", -2.56, -0.49, -1.61], ["O", -1.38, -0.45, -2.72], ["Hf", 0.74, -0.48, -3.04], ["O", -2.6, -1.72, -0.56], ["Si", 0.72, 2.78, 1.35], ["Hf", 0.73, 2.82, -1.71], ["O", 1.95, 2.82, 0.3]], "-4": [["O", 1.77, 0.7, -0.58], ["O", -1.87, -0.35, 0.77], ["O", -0.77, 1.08, -1.8], ["O", -0.61, -1.52, -1.79], ["Hf", -0.72, -0.26, 2.48], ["Hf", 2.61, -0.29, 1.03], ["O", -0.68, 1.88, 2.1], ["O", 0.57, 3.08, -0.13], ["O", -0.51, -2.34, 2.07], ["O", 1.43, -0.24, 2.86], ["Si", -0.64, 3.03, 0.94], ["O", 2.8, -1.41, -0.94], ["Si", 2.71, -0.04, -1.94], ["Hf", -0.62, -0.23, -3.35], ["O", 1.51, -0.14, -3.09], ["O", 2.74, 1.82, 1.38]]}}}, "notes": {"on all the methods": ["Charges from +2 to −4 were calculated, in a supercell of 96 atoms whose images lie 11.1 Å apart. There, at one mean-value k-point, away from Γ, VASP relaxed 84 defect structures with PBEsol, and then, with r²SCAN, the best at each charge that the defect held. A relaxation stops, often at its first step in the second functional, once it is predicted to gain under 4 meV more in the first or 8 meV in the second (16 after its first step), and that gain is counted. One that runs out of steps may have up to 50 meV left. The size correction (after Kumagai and Oba) uses a static permittivity of 11.6. Of the structures in PBEsol, 44 began from random distortions, at charges of +2, +1, 0, −1, −2, −3 and −4, and two of these came to no usable end. Where PBEsol left other forms near the best there, the lowest few were relaxed in r²SCAN too. Last, ten in PBEsol began from the best structure of a nearby charge. That stage, with its finds carried to nearby charges, lowered the first supercell's own state by 0.20 eV at −4.", "Only the nearest neighbours are listed, so longer bonds may be left out.", "Every value leaves out spin–orbit coupling, which in r²SCAN hardly changes the host's gap.", "The host was relaxed with its symmetry kept. On a coarser k-mesh that both codes took, VASP's gap with the supercell's PAW files differs from our DFT code's in HSE06 by −0.108 eV (−1.5%), and in DD-RSH-CAM by −0.195 eV (−2.2%). The conduction-band bottom is set by our DFT code's gap, so depths below it from VASP's cells would change by as much against VASP's own.", "DD-RSH-CAM's share of exact exchange comes from the electronic permittivity in r²SCAN, and wasn't made self-consistent. Fitted to the screening in the random-phase approximation on r²SCAN's bands, its inverse range is 1.49 Å⁻¹.", "The search can still miss a lower structure. In 91 settled defects of a random sample, twelve further random starting structures at each charge that they held lowered the least energy at some Fermi level by over 0.1 eV in 11, in r²SCAN's first supercell. The median of those falls was 0.4 eV (17% of the gap), and the largest 1.9 eV. Counting unstable charges too, 27 of 424 states fell by over 0.1 eV. This record's values include no such further random structures.", "At a charge of −4, the stage with random starts replaced the search's earlier state, for a gain of under 0.5 eV. That earlier state didn't go on to any larger supercell or hybrid, where it could be the lower. ", "To scale any error here, 0.1 eV is 1.4% of this crystal's gap in HSE06. The tests and other runs of ours that the methods' notes cite mostly used earlier builds of the programs."], "on r²SCAN": ["Aligned by the mean electrostatic potential, HSE06's valence-band top lies 0.82 eV below r²SCAN's, and its conduction-band bottom 0.48 eV above r²SCAN's, whose gap is 5.95 eV with the supercell's settings. Unless it is said below, a deep level stays put while those edges move, so its depth changes by that edge's shift.", "With r²SCAN, VASP also relaxed the states that are stable or nearly so in a larger supercell, of 252 atoms whose images lie 14.5 Å apart, and corrected them likewise. That changed their energies by −0.08 eV at +2, −0.04 eV at +1, −0.03 eV at 0, +0.01 eV at −1, +0.01 eV at −2, −0.01 eV at −3 and +0.04 eV at −4. The results include those changes, while the structures and the relaxation that follows a capture are the first cell's. Any other charge takes the change of the nearest one that was repeated. Counting from the valence-band top, the first cell alone gave (+2/+1) at 0.35 eV; (+1/0) at 1.43 eV; (0/−1) at 2.52 eV; (−1/−2) at 3.84 eV; (−2/−3) at 5.13 eV; (−3/−4) at 5.68 eV.", "At a charge of −2, it has 4 O at 1.89 to 2.20 Å, where Si had 4 O at 1.62 Å, and lies 0.7 Å off the site. At a charge of −3, with one unpaired electron and 72% of the atoms' spin on one Pd, it has 4 O at 1.96 to 2.35 Å, where Si had 4 O at 1.62 Å, and lies 0.9 Å off the site, and one O atom has moved 0.9 Å away from the defect's site. At a charge of −1, with one unpaired electron and 58% of the atoms' spin on one Pd, it has 4 O at 1.89 to 2.02 Å, where Si had 4 O at 1.62 Å, and lies 0.5 Å off the site. At a charge of 0, it has 4 O at 1.86 to 1.89 Å, where Si had 4 O at 1.62 Å.", "At a charge of −2 the defect can capture a hole from the valence-band top, which frees 3.84 eV. The atoms then move, by 2.6 amu^½ Å in mass-weighted distance, and give 0.98 eV to phonons, so the emission peaks at 2.86 eV. Of that relaxation, 0.36 eV is the correction for the cell's size, mostly for the ions' polarisation beyond it. The motion and its forces are only those within the cell. By the forces that set off that motion, the phonons' mean energy is 66 meV, and so the Huang–Rhys factor is 15. That makes the band 0.60 eV wide at half its height in the cold, and 0.65 eV at 300 K. The two states' parabolas cross 2.1 eV up, which is the classical barrier to capture without light. Any error in HSE06's gap passes into these energies. Stiff modes rule the phonons' mean energy, so the Huang–Rhys factor is a lower bound. This isn't the light of a transition within Pd's own d or f shells, which wasn't calculated. The hole is taken from its band's edge, though by this method it first traps itself in this crystal, by 0.36 eV, which would lower the zero-phonon line by as much. In our tests of an earlier version of this method in GaN, emission peaks were 0.15 to 0.9 eV too low, or 4 to 26% of its gap.", "Where Pd has a partly filled d or f shell, its levels are less sure, since r²SCAN misplaces such a shell.", "O₂ is taken as no richer than at 1000 K and 1 bar, and all else is at 0 K.", "The supercell's shape and volume were held, and the strain around this Pd reaches its images, so the formation energies may be too high or too low.", "The size correction reaches 2.2 eV in the first supercell, so the energy at a charge of −4 is less sure. The level (+2/+1) lies inside r²SCAN's own valence band, and would leave the gap if it moved with that edge to HSE06's. By this method, the last hole at a charge of +2 is bound hardly more deeply, if at all, than one that traps itself in the perfect crystal, which gains 0.36 eV with its self-interaction avoided. So it may belong or pass to the host, and that charge may not be stable. Its structure at a charge of +2 and +1 isn't described here, and may differ by bonds that are broken or made. HSE06 often makes so wide a gap too narrow, by a few tenths of an eV or, in the widest, by over 2 eV, so levels may lie further from one edge or both than is given, and one just inside the true gap may be missed. The edges' error also passes into the formation energies of charged states, and of those with a shallow or localised carrier.", "The chemical potentials rest on energies at 0 K in r²SCAN, by our DFT code, of the elements, the host and any competing phases, each relaxed within its symmetry and searched for lower magnetic states in small cells. Those phases were picked from lists of known and predicted crystals by earlier calculations and learned potentials' estimates, so one may have been missed. Unmeasured cells that seem to be only the host with a little of the guest weren't counted."], "on HSE06": ["Our DFT code then relaxed the perfect cell and nine of the defect's structures in HSE06, on the same lattice. The perfect cell's atoms moved by up to 0.01 Å, which gained 0.07 eV, and the defect's structures were given the same moves beforehand. The valence-band top and the gap of 7.24 eV are HSE06's by our DFT code for the crystal's own cell, whose atoms were relaxed likewise, but on a k-mesh and with its symmetry kept. That hardly changed the gap.", "At each structure's end our DFT code searched for a lower electronic state, with the net spin free. The atoms were held in that search, so it can miss a state that is lower only once they have moved. For the states that count it found none more than 0.03 eV lower.", "At a charge of −3 the defect was also relaxed from the structure and spin that it has in DD-RSH-CAM, which gave no clearly lower state that it holds tightly.", "With r²SCAN, VASP also relaxed the states that are stable or nearly so in a larger supercell, of 252 atoms whose images lie 14.5 Å apart, and corrected them likewise. That changed their energies by −0.08 eV at +2, −0.04 eV at +1, −0.03 eV at 0, +0.01 eV at −1, +0.01 eV at −2, −0.01 eV at −3 and +0.04 eV at −4. HSE06 wasn't run in that cell, and its energies at those charges are given the same changes. Any other charge takes the change of the nearest one that was repeated.", "As the Fermi level rises through the gap, the defect's charge goes from +1 to 0, then −1, then −2, then −3, then −4. (+1/0) lies 1.10 eV above the valence-band top and 6.14 eV below the conduction-band bottom. (0/−1) lies 2.34 eV above the valence-band top and 4.90 eV below the conduction-band bottom. (−1/−2) lies 3.68 eV above the valence-band top and 3.56 eV below the conduction-band bottom. (−2/−3) lies 5.16 eV above the valence-band top and 2.08 eV below the conduction-band bottom. (−3/−4) lies 5.91 eV above the valence-band top and 1.33 eV below the conduction-band bottom.", "Counting from the valence-band top, the study from r²SCAN's energies, in the same gap, has (+2/+1) at 0.38 eV; (+1/0) at 1.44 eV; (0/−1) at 2.57 eV; (−1/−2) at 3.84 eV; (−2/−3) at 5.10 eV; (−3/−4) at 5.73 eV.", "At a charge of −2, it has 4 O at 1.88 to 2.17 Å, where Si had 4 O at 1.62 Å, and lies 0.7 Å off the site. At a charge of −3, with one unpaired electron and 69% of the atoms' spin on one Pd, it has 4 O at 1.95 to 2.34 Å, where Si had 4 O at 1.62 Å, and lies 0.8 Å off the site, and one O atom has moved 0.8 Å away from the defect's site. At a charge of 0, it has 4 O at 1.83 to 1.86 Å, where Si had 4 O at 1.62 Å.", "The defect's own relaxation in HSE06 gained 0.16 eV at +2, 0.06 eV at +1, 0.06 eV at 0, 0.04 eV at −1, 0.02 eV at −2, 0.03 eV at −3 and 0.02 eV at −4.", "At a charge of −2 the defect can capture a hole from the valence-band top, which frees 3.68 eV. The atoms then move, by 2.6 amu^½ Å in mass-weighted distance, and give 1.03 eV to phonons, so the emission peaks at 2.66 eV. Of that relaxation, 0.36 eV is the correction for the cell's size, mostly for the ions' polarisation beyond it. The motion and its forces are only those within the cell. By the forces that set off that motion, the phonons' mean energy is 69 meV, and so the Huang–Rhys factor is 15. That makes the band 0.63 eV wide at half its height in the cold, and 0.67 eV at 300 K. The two states' parabolas cross 1.7 eV up, which is the classical barrier to capture without light. Any error in HSE06's gap passes into these energies. Stiff modes rule the phonons' mean energy, so the Huang–Rhys factor is a lower bound. This isn't the light of a transition within Pd's own d or f shells, which wasn't calculated. This hybrid's light, as it's calculated here, wasn't checked against measurement.", "Where Pd has a partly filled d or f shell, its levels are less sure, since its starting structures and spins come from semilocal functionals, and a hybrid too can misplace such a shell.", "HSE06 often makes so wide a gap too narrow, by a few tenths of an eV or, in the widest, by over 2 eV, so levels may lie further from one edge or both than is given, and one just inside the true gap may be missed."], "on DD-RSH-CAM": ["Our DFT code then relaxed the perfect cell and nine of the defect's structures in DD-RSH-CAM, on the same lattice. The perfect cell's atoms moved by up to 0.01 Å, which gained 0.30 eV, and the defect's structures were given the same moves beforehand. The valence-band top and the gap of 8.89 eV are DD-RSH-CAM's by our DFT code for the crystal's own cell, whose atoms were relaxed likewise, but on a k-mesh and with its symmetry kept. That narrowed the gap by 0.03 eV. DD-RSH-CAM's share of exact exchange falls from 100% at short range to 27% at long range, which is the inverse of the crystal's electronic permittivity, and is half way between at 0.3 Å. Where a band edge is made of d levels whose shell isn't full, DD-RSH-CAM's gap can be far too wide: by 1 to 3 eV in the monoxides from MnO to NiO (Liu et al., 2020, J. Phys.: Condens. Matter 32, 015502). In our tests it is 0.7 eV too wide in TiO₂, whose shell is empty, and in LiCoO₂, whose cobalt has no moment, it is 6.5 eV where HSE06 gives 4.2.", "At each structure's end our DFT code searched for a lower electronic state, with the net spin free. The atoms were held in that search, so it can miss a state that is lower only once they have moved. At a charge of +2 that search didn't finish.", "At a charge of −3 the defect was also relaxed from the structure and spin that it has in HSE06, which gave no clearly lower state that it holds tightly.", "With r²SCAN, VASP also relaxed the states that are stable or nearly so in a larger supercell, of 252 atoms whose images lie 14.5 Å apart, and corrected them likewise. That changed their energies by −0.08 eV at +2, −0.04 eV at +1, −0.03 eV at 0, +0.01 eV at −1, +0.01 eV at −2, −0.01 eV at −3 and +0.04 eV at −4. DD-RSH-CAM wasn't run in that cell, and its energies at those charges are given the same changes. Any other charge takes the change of the nearest one that was repeated.", "As the Fermi level rises through the gap, the defect's charge goes from +2 to +1, then 0, then −1, then −2, then −3, then −4. (+2/+1) lies 0.47 eV above the valence-band top and 8.42 eV below the conduction-band bottom. (+1/0) lies 1.87 eV above the valence-band top and 7.02 eV below the conduction-band bottom. (0/−1) lies 2.99 eV above the valence-band top and 5.90 eV below the conduction-band bottom. (−1/−2) lies 4.54 eV above the valence-band top and 4.36 eV below the conduction-band bottom. (−2/−3) lies 6.16 eV above the valence-band top and 2.74 eV below the conduction-band bottom. (−3/−4) lies 7.58 eV above the valence-band top and 1.31 eV below the conduction-band bottom.", "Counting from the valence-band top, the study from r²SCAN's energies, in HSE06's gap of 7.2 eV, has (+2/+1) at 0.38 eV; (+1/0) at 1.44 eV; (0/−1) at 2.57 eV; (−1/−2) at 3.84 eV; (−2/−3) at 5.10 eV; (−3/−4) at 5.73 eV. That puts (+2/+1) 6.86 eV, (+1/0) 5.81 eV, (0/−1) 4.67 eV, (−1/−2) 3.41 eV, (−2/−3) 2.14 eV and (−3/−4) 1.51 eV below HSE06's conduction-band bottom.", "At a charge of −2, it has 4 O at 1.87 to 2.19 Å, where Si had 4 O at 1.61 Å, and lies 0.7 Å off the site. At a charge of −3, with one unpaired electron and 76% of the atoms' spin on one Pd, it has 4 O at 1.95 to 2.35 Å, where Si had 4 O at 1.61 Å, and lies 0.8 Å off the site. At a charge of 0, it has 4 O at 1.82 to 1.86 Å, where Si had 4 O at 1.61 Å.", "The defect's own relaxation in DD-RSH-CAM gained 0.27 eV at +2, 0.07 eV at +1, 0.08 eV at 0, 0.05 eV at −1, 0.05 eV at −2, 0.16 eV at −3 and 0.06 eV at −4.", "At a charge of −2 the defect can capture a hole from the valence-band top, which frees 4.54 eV. The atoms then move, by 2.8 amu^½ Å in mass-weighted distance, and give 1.18 eV to phonons, so the emission peaks at 3.36 eV. Of that relaxation, 0.35 eV is the correction for the cell's size, mostly for the ions' polarisation beyond it. The motion and its forces are only those within the cell. By the forces that set off that motion, the phonons' mean energy is 70 meV, and so the Huang–Rhys factor is 17. That makes the band 0.67 eV wide at half its height in the cold, and 0.72 eV at 300 K. The two states' parabolas cross 2.4 eV up, which is the classical barrier to capture without light. Any error in DD-RSH-CAM's gap passes into these energies. Stiff modes rule the phonons' mean energy, so the Huang–Rhys factor is a lower bound. This isn't the light of a transition within Pd's own d or f shells, which wasn't calculated. This hybrid's light, as it's calculated here, wasn't checked against measurement.", "Where Pd has a partly filled d or f shell, its levels are less sure, since its starting structures and spins come from semilocal functionals, and a hybrid too can misplace such a shell.", "In the study in r²SCAN, the last hole at a charge of +2 is bound hardly more deeply, if at all, than one that traps itself in the perfect crystal, which gains 0.36 eV with its self-interaction avoided. So it may belong or pass to the host, and that charge may not be stable."]}, "run_times": ["HSE06 single point, with a search for lower states, in our DFT code, 2 runs (96 atoms): 658 to 1,939 s each on 8 vCPUs (AMD EPYC, Intel Xeon).", "HSE06 relaxation, with a search for lower states, in our DFT code, 10 runs (96 atoms): 410 to 6,531 s each on 8 vCPUs (AMD EPYC, Intel Xeon).", "HSE06 band edges of the host in our DFT code (12 atoms): 18 s on 16 vCPUs (AMD EPYC).", "HSE06 relaxation of the host's own cell in our DFT code (12 atoms): 39 s on 8 vCPUs (AMD EPYC).", "HSE06 band edges of the host in our DFT code (12 atoms): 88 s on 8 vCPUs (Intel Xeon).", "DD-RSH-CAM single point, with a search for lower states, in our DFT code, 2 runs (96 atoms): 839 to 1,069 s each on 8 vCPUs (AMD EPYC).", "DD-RSH-CAM relaxation, with a search for lower states, in our DFT code, 10 runs (96 atoms): 620 to 25,218 s each on 8 vCPUs (AMD EPYC, Intel Xeon).", "DD-RSH-CAM band edges of the host in our DFT code (12 atoms): 33 s on 16 vCPUs (AMD EPYC).", "DD-RSH-CAM relaxation of the host's own cell in our DFT code (12 atoms): 637 s on 8 vCPUs (Intel Xeon).", "DD-RSH-CAM band edges of the host in our DFT code (12 atoms): 148 s on 8 vCPUs (Intel Xeon).", "HSE06 single point of a reference in our DFT code, 2 runs (1 to 2 atoms): 11 to 21 s each on 8 vCPUs (AMD EPYC).", "r²SCAN single point, with a search for lower states, in our DFT code, 8 runs (96 atoms): 58 to 710 s each on 8 vCPUs (AMD EPYC, Intel Xeon).", "r²SCAN single point of a reference in our DFT code, 2 runs (1 to 2 atoms): 3 s each on 8 vCPUs (AMD EPYC).", "G₀W₀ of the host in our DFT code (12 atoms): 10 s on 16 vCPUs (AMD EPYC).", "G₀W₀ of a doped supercell in our DFT code, 3 runs (96 atoms): 92 to 118 s each on 16 vCPUs (AMD EPYC, Intel Xeon)."]}